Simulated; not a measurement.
{"formula": "CeVSbO6", "space_group": "P-31c", "property": "magnetic ground state among collinear orders", "method": {"name": "r²SCAN+U (U = 1 eV on V)", "program": "dft", "known_error": "On oxides and halides with a U in our tests, it told rightly whether a magnet has a net moment or is an antiferromagnet in 158 of 184, missed measured ordered moments by 0.3 μB on average, and gave an order to 10 of 11 that really have none."}, "notes": ["The moments are spins alone, and a site's is that within a sphere whose radius is about 0.4 of its atom's shortest bond.", "The values with spin–orbit coupling rest on a further run, with no atom moved and the spins started along c. All the others leave it out.", "r²SCAN leaves the 4f electron of trivalent Ce at the Fermi level, which can make an insulator a metal. A partly filled 4f shell has several states in r²SCAN, and a calculation can end in one that is up to 0.1 eV per atom above the lowest.", "In our tests on oxides, the gap in r²SCAN with a U missed measured ones by 0.5 eV on average, and was about as often too wide as too narrow."], "caution": "Some of these results are doubtful; see the notes after them.", "values": {"magnetic_order": "ferromagnetic", "kind_of_order_is_decided_in_this_method": true, "net_moment_μB_per_formula_unit": 2.0, "magnetisation_T": 0.2, "site_moments_μB": {"Ce": 0.28, "V": 1.39}, "with_spin_orbit": {"sizes_of_spin_moments_μB": {"Ce": 0.27, "V": 1.39}, "net_spin_moment_μB_per_formula_unit": 1.99}, "without_it_on_the_same_k_points": {"sizes_of_spin_moments_μB": {"Ce": 0.28, "V": 1.39}, "net_spin_moment_μB_per_formula_unit": 2.0}, "list_of_orders": [{"order": "parallel spins", "energy_meV_per_magnetic_atom": 0}, {"order": "spins opposed in 2/3 of the V–V pairs at 5.20 Å and 2/3 at 5.74 Å", "energy_meV_per_magnetic_atom": 9.7}, {"order": "spins opposed in none of the V–V pairs at 5.20 Å and half at 5.74 Å", "energy_meV_per_magnetic_atom": 9.9}, {"order": "spins opposed in 2/3 of the V–V pairs at 5.20 Å and half at 5.74 Å", "energy_meV_per_magnetic_atom": 14.1}]}, "structure": {"cell": {"a": 5.198, "c": 9.797}, "sites": [["Ce", "2b", 0, 0, 0], ["V", "2c", "1/3", "2/3", 0.25], ["Sb", "2d", "2/3", "1/3", 0.25], ["O", "12i", 0.0017, 0.3578, 0.6397]], "relaxed_in": "r²SCAN+U (U = 1 eV on V)", "starting_structure": "a calculated one from the Alexandria database"}, "ground_state": {"method": "r²SCAN+U", "program": "dft", "energy_above_hull_meV_per_atom": 64}, "notes_on_the_results": {"notes": ["By their coarse meshes of k-points, the list's energies can be several meV off.", "This is the lowest state found from seven collinear starts. The list's distances and energies, per V, are from rougher runs with fewer k-points, on the structure relaxed from parallel spins. With the two compared states relaxed and with the full k-points, the best other state lies 9.0 meV per V higher. The list leaves out further states, from +18.6 up.", "The electrons with a U may settle in several states, and this is the lowest that a search found in this cell."]}}